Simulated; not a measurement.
{"property": "hyperfine couplings of a paramagnetic defect, as ESR and ENDOR would see them", "host": "α-quartz SiO₂", "formula": "SiO2", "defect": "Ge on a site of Si next to an interstitial F", "symbol": "Ge_Si–F_i", "charge": 0, "spin_S": "1/2", "method": "Every coupling is calculated by DFT, and not measured, in the plane-wave PAW program VASP 6.6.1 (a patched build), with the tensors as in Szász, Hornos, Marsman and Gali (Phys. Rev. B 88, 075202). Each is under its method's name: the screened hybrid HSE06; DD-PBE0, an unscreened hybrid with a share of 1/ε∞ = 0.417 of exact exchange (with ε∞ from r²SCAN in our DFT code); the meta-GGA r²SCAN; or the GGA PBEsol. With less exact exchange a trapped carrier tends to spread further. The cell has 144 sites, on r²SCAN's lattice from our DFT code, with the Γ point alone, a cutoff of 400 eV and the PAW files F, Ge_d_GW, O and Si_GW. The starting structure and the spin came from an earlier search over sites, shapes and spins, in r²SCAN and HSE06 in our DFT code. HSE06 relaxed it at that spin, aiming at forces under 0.05 eV/Å. Each method was then made self-consistent at that one structure and spin, from HSE06's orbitals. The contact term includes VASP's perturbative term for the core's polarisation at F and O, which VASP finds with a GGA's potential in every method. It leaves out the frozen core's polarisation at Ge and Si. The calculation is scalar-relativistic, with no spin–orbit coupling, and so has no g shift and no orbital term. It has no vibrations either. Nuclear spins, moments and abundances are from EasySpin's table, after Stone (IAEA INDC(NDS)-0658 and 0650).", "lab_check": "For nuclei other than transition-metal guests' own, the method passed its check against 73 measured couplings of 45 centres: HSE06's median error in a coupling's size was 7%, with 65 within 30%. DD-PBE0's was 7%, r²SCAN's 10% and PBEsol's 19%. HSE06's median error in 16 measured quadrupole couplings' sizes was 8%, and 58 of 71 centres had the point group of their source's model. Signs weren't checked, and many of the measured values were read from abstracts or from others' tables. Another 8 measured centres have no finished calculation.", "known_error": "In tests in HSE06 on a few centres, the largest coupling of the atom with the most spin changed by up to 7% in a cell twice as large (5 centres, in SiC, AlN, Si₃N₄ and HfO₂), by up to 3% with a higher cutoff and finer grids (9 centres), and by under 1% when relaxed further (10). In the first two of those tests, weaker couplings changed by up to 11% and 6%. All of those were at the Γ point. For five more centres in smaller cells of InGaZnO₄, In₂O₃ and ZnO, three of them at a mean-value point, the higher cutoff and finer grids changed none by over 4%. In narrower gaps the spin reaches further, and the errors are larger: for Se⁺ in Si, in PBEsol, 512 sites on a mesh changed the nearest Si's coupling by about 20%, and a weaker one by over a factor of two. Each PAW file was tested on a few small radicals or free ions, against all-electron X2C in PySCF in the same functional, with the coupling's operator by our own code. Each isotope below has VASP's error in a for the worst test with s-like spin, and for the worst with pure p or d spin, whose a comes from polarisation alone, where there was such a test. Those errors are percentages of the all-electron HSE06 value, and a positive one lies on the side away from zero. With p or d spin, much of r²SCAN's and PBEsol's difference from HSE06 in a is this error in the core's treatment, so b and the atoms' spins compare the functionals more fairly. The field gradients weren't tested in that way. Quadrupole couplings of B, Zn, Ga, Ge and In may be somewhat off. Searching 61 defects again, with three times the random moves, found a lower state at 7 of their 183 stable charges (4%).", "definitions": "Couplings are for H = S·A·I, with the state's whole spin S, and include the sign of the isotope's magnetic moment. The isotropic part a is the contact term. The axial part b is half of the dipolar principal value of largest size, so an axial tensor has a + 2b along its axis and a − b across it. At g = 2, 28.0 MHz splits a line by 1 mT. Vzz is the electric field gradient's principal value of largest size, and η is |Vxx − Vyy|/|Vzz|. In the methods other than HSE06, b and Vzz are from the principal values whose axes lie nearest to HSE06's. An atom's spin is the net spin, in electrons, of all the space that is nearer to it than to any other atom, so a vacancy's is shared among its neighbours. The parts by angular momentum are those within its PAW sphere, which misses much of a diffuse orbital and can take in some of a neighbour's. Places are in Å from the defect's middle. They and the axes are in the Cartesian frame of the primitive cell below. A small v is a vacancy.", "notes": ["DD-PBE0 gathers the spin more tightly, and has a force of 0.5 eV/Å at this structure. In a host that screens so weakly HSE06 can still spread a hole too far."], "structure_in_HSE06": {"in_words": "One Ge lies on a 4-fold site of Si, with 4 O at 1.72 to 1.97 Å and 1 F at 1.82 Å. One F lies between the sites, with 1 Ge at 1.82 Å and 3 O at 2.02 to 2.57 Å. Those two atoms are 1.82 Å apart.", "atoms_as_element_x_y_z_spin": ["Ge 0.50 0.68 0.34 -0.01", "F -0.50 -0.68 -0.34 0.23", "O 0.00 2.18 -0.35 0.00", "O 2.14 0.85 0.87 0.00", "O -0.32 0.46 1.86 0.01", "O 1.15 -0.11 -1.35 0.72"]}, "spin_on_all_atoms_by_element": {"HSE06": {"F": 0.23, "Ge": -0.01, "O": 0.79, "Si": -0.01}, "DD-PBE0": {"F": 0.19, "Ge": -0.01, "O": 0.83, "Si": -0.01}, "r²SCAN": {"F": 0.24, "Ge": -0.01, "O": 0.77, "Si": -0.01}, "PBEsol": {"F": 0.27, "Ge": -0.01, "O": 0.74, "Si": 0.0}}, "isotopes": {"¹⁹F": {"I": "1/2", "γ/2π_MHz/T": 40.078, "natural_abundance_percent": 100.0, "tests_on_radicals": {"with s-like spin": {"all_electron_a_in_HSE06_MHz": 999, "VASP's_error_percent": {"HSE06": -1, "r²SCAN": 7, "PBEsol": 0}}, "with pure p spin": {"all_electron_a_in_HSE06_MHz": 153, "VASP's_error_percent": {"HSE06": 32, "r²SCAN": 205, "PBEsol": 59}}, "VASP's_error_in_b_in_HSE06_percent": 1}}, "⁷³Ge": {"I": "9/2", "γ/2π_MHz/T": -1.49, "Q_barn": -0.19, "natural_abundance_percent": 7.73, "tests_on_radicals": {"with s-like spin": {"all_electron_a_in_HSE06_MHz": -209, "VASP's_error_percent": {"HSE06": -3, "r²SCAN": -4, "PBEsol": 0}}, "with pure p spin": {"all_electron_a_in_HSE06_MHz": -60.2, "VASP's_error_percent": {"HSE06": -12, "r²SCAN": -18, "PBEsol": 1}}, "VASP's_error_in_b_in_HSE06_percent": -1}}, "¹⁷O": {"I": "5/2", "γ/2π_MHz/T": -5.774, "Q_barn": -0.0256, "natural_abundance_percent": 0.038, "tests_on_radicals": {"with s-like spin": {"all_electron_a_in_HSE06_MHz": -275, "VASP's_error_percent": {"HSE06": 3, "r²SCAN": 15, "PBEsol": 6}}, "with pure p spin": {"all_electron_a_in_HSE06_MHz": -58.8, "VASP's_error_percent": {"HSE06": 5, "r²SCAN": 69, "PBEsol": 19}}, "VASP's_error_in_b_in_HSE06_percent": 2}}, "²⁹Si": {"I": "1/2", "γ/2π_MHz/T": -8.465, "natural_abundance_percent": 4.6832, "tests_on_radicals": {"with s-like spin": {"all_electron_a_in_HSE06_MHz": -416, "VASP's_error_percent": {"HSE06": 1, "r²SCAN": -5, "PBEsol": 2}}, "with pure p spin": {"all_electron_a_in_HSE06_MHz": -145, "VASP's_error_percent": {"HSE06": 3, "r²SCAN": -15, "PBEsol": 8}}, "VASP's_error_in_b_in_HSE06_percent": -1}}}, "about_the_shells": "No symmetry was imposed on the runs. The approximate point group has those of the crystal's operations that keep the nearby atoms within 0.07 Å (0.2 Å in a flexible network, if its bonds match), and the main spins and their couplings within 15%, in HSE06 or on a mesh if one was run. Spins and tensors are averaged over it, since the supercell and its k-point often have less symmetry than the defect. Where they split like nuclei by more than that, the group found is too low. A shell is the nuclei of one element that lie about as far from the defect's middle and whose principal values match within about 5% of the largest, by symmetry or by chance. Its values are their mean, and its place, neighbours and axis are those of one of them. Only the defect's own atoms, those with the most spin and the most strongly coupled are given, and none that lies nearly as close to the defect's image in the next cell. The values are for one frozen structure, whose spin can be gathered on fewer atoms than ESR finds. A real centre that hops or tunnels between like distortions shows their average, and one on another of the host's sites may differ.", "approximate_point_group": "C1", "shells": [{"nucleus": "¹⁹F", "count": 1, "role": "the defect's own", "place_Å": "-0.50 -0.68 -0.34", "from_the_nearest_atom_with_the_most_spin_Å": 2.02, "neighbours": "1 Ge at 1.82 Å and 1 O at 2.02 Å", "spin_on_each_atom": {"HSE06": 0.232, "DD-PBE0": 0.192, "r²SCAN": 0.243, "PBEsol": 0.267}, "spin_in_its_sphere_in_HSE06": {"s": 0.004, "p": 0.225}, "isotropic_a_MHz": {"HSE06": 292, "DD-PBE0": 369, "r²SCAN": 348, "PBEsol": 163}, "core's_part_of_a_in_HSE06_MHz": -333, "axial_b_MHz": {"HSE06": 469, "DD-PBE0": 407, "r²SCAN": 482, "PBEsol": 504}, "principal_values_in_HSE06_MHz": [1230, -179, -174], "axis_of_b_in_HSE06": "0.79 0.20 -0.57"}, {"nucleus": "⁷³Ge", "count": 1, "role": "the defect's own", "place_Å": "0.50 0.68 0.34", "from_the_nearest_atom_with_the_most_spin_Å": 1.97, "neighbours": "4 O at 1.72 to 1.97 Å and 1 F at 1.82 Å", "spin_on_each_atom": {"HSE06": -0.011, "DD-PBE0": -0.012, "r²SCAN": -0.01, "PBEsol": -0.008}, "spin_in_its_sphere_in_HSE06": {"s": -0.004, "p": -0.008, "d": -0.001}, "isotropic_a_MHz": {"HSE06": 11.6, "DD-PBE0": 12.7, "r²SCAN": 10.4, "PBEsol": 9.54}, "axial_b_MHz": {"HSE06": 0.53, "DD-PBE0": 0.63, "r²SCAN": 0.45, "PBEsol": 0.3}, "principal_values_in_HSE06_MHz": [12.7, 11.2, 11.0], "axis_of_b_in_HSE06": "0.17 0.80 0.57", "quadrupole_coupling_eQVzz/h_MHz": {"HSE06": -37.5, "DD-PBE0": -39.1, "r²SCAN": -35.4, "PBEsol": -33.2}, "η_in_HSE06": 0.17}, {"nucleus": "¹⁷O", "count": 1, "role": "the one with the most spin in HSE06", "place_Å": "1.15 -0.11 -1.35", "neighbours": "1 Si at 1.67 Å and 1 Ge at 1.97 Å", "spin_on_each_atom": {"HSE06": 0.719, "DD-PBE0": 0.781, "r²SCAN": 0.679, "PBEsol": 0.602}, "spin_in_its_sphere_in_HSE06": {"s": 0.011, "p": 0.609}, "isotropic_a_MHz": {"HSE06": -48.7, "DD-PBE0": -62.0, "r²SCAN": -91.2, "PBEsol": -28.8}, "core's_part_of_a_in_HSE06_MHz": 99.2, "axial_b_MHz": {"HSE06": -117, "DD-PBE0": -126, "r²SCAN": -112, "PBEsol": -97.1}, "principal_values_in_HSE06_MHz": [-283, 69.2, 68.2], "axis_of_b_in_HSE06": "0.87 0.39 -0.30", "quadrupole_coupling_eQVzz/h_MHz": {"HSE06": -10.8, "DD-PBE0": -12.0, "r²SCAN": -9.84, "PBEsol": -8.14}, "η_in_HSE06": 0.68}, {"nucleus": "²⁹Si", "count": 1, "place_Å": "1.83 -1.60 -1.67", "from_the_nearest_atom_with_the_most_spin_Å": 1.67, "neighbours": "4 O at 1.60 to 1.67 Å", "spin_on_each_atom": {"HSE06": -0.005, "DD-PBE0": -0.006, "r²SCAN": -0.006, "PBEsol": -0.003}, "spin_in_its_sphere_in_HSE06": {"s": -0.003, "p": -0.007, "d": 0.002}, "isotropic_a_MHz": {"HSE06": 26.0, "DD-PBE0": 29.6, "r²SCAN": 26.0, "PBEsol": 21.1}, "axial_b_MHz": {"HSE06": -0.73, "DD-PBE0": -0.64, "r²SCAN": -0.57, "PBEsol": -0.64}, "principal_values_in_HSE06_MHz": [27.0, 26.5, 24.6], "axis_of_b_in_HSE06": "-0.39 0.91 0.11"}, {"nucleus": "¹⁷O", "count": 1, "place_Å": "2.86 -1.10 -2.80", "from_the_nearest_atom_with_the_most_spin_Å": 2.45, "neighbours": "2 Si at 1.60 to 1.63 Å", "spin_on_each_atom": {"HSE06": 0.041, "DD-PBE0": 0.033, "r²SCAN": 0.049, "PBEsol": 0.057}, "spin_in_its_sphere_in_HSE06": {"p": 0.037}, "isotropic_a_MHz": {"HSE06": 0.04, "DD-PBE0": -1.07, "r²SCAN": -2.36, "PBEsol": 0.63}, "core's_part_of_a_in_HSE06_MHz": 6.41, "axial_b_MHz": {"HSE06": -8.0, "DD-PBE0": -6.89, "r²SCAN": -9.28, "PBEsol": -9.94}, "principal_values_in_HSE06_MHz": [-16.0, 8.06, 8.02], "axis_of_b_in_HSE06": "-0.52 0.60 0.61", "quadrupole_coupling_eQVzz/h_MHz": {"HSE06": -4.86, "DD-PBE0": -4.99, "r²SCAN": -4.61, "PBEsol": -4.52}, "η_in_HSE06": 0.49}, {"nucleus": "¹⁷O", "count": 1, "place_Å": "3.22 1.47 -2.21", "from_the_nearest_atom_with_the_most_spin_Å": 2.75, "neighbours": "2 Si at 1.61 Å", "spin_on_each_atom": {"HSE06": 0.014, "DD-PBE0": 0.011, "r²SCAN": 0.018, "PBEsol": 0.022}, "spin_in_its_sphere_in_HSE06": {"s": 0.001, "p": 0.012}, "isotropic_a_MHz": {"HSE06": -6.2, "DD-PBE0": -6.46, "r²SCAN": -7.83, "PBEsol": -6.24}, "core's_part_of_a_in_HSE06_MHz": 1.93, "axial_b_MHz": {"HSE06": -2.77, "DD-PBE0": -2.44, "r²SCAN": -3.45, "PBEsol": -3.8}, "principal_values_in_HSE06_MHz": [-11.7, -3.46, -3.39], "axis_of_b_in_HSE06": "0.78 0.36 -0.51", "quadrupole_coupling_eQVzz/h_MHz": {"HSE06": -5.57, "DD-PBE0": -5.68, "r²SCAN": -5.3, "PBEsol": -5.24}, "η_in_HSE06": 0.21}, {"nucleus": "²⁹Si", "count": 1, "place_Å": "3.19 0.38 -3.40", "from_the_nearest_atom_with_the_most_spin_Å": 2.93, "neighbours": "4 O at 1.60 to 1.63 Å", "spin_on_each_atom": {"HSE06": -0.001, "DD-PBE0": -0.001, "r²SCAN": -0.001, "PBEsol": 0.0}, "isotropic_a_MHz": {"HSE06": 0.87, "DD-PBE0": 0.86, "r²SCAN": 1.12, "PBEsol": 1.09}, "axial_b_MHz": {"HSE06": -0.6, "DD-PBE0": -0.59, "r²SCAN": -0.64, "PBEsol": -0.68}, "principal_values_in_HSE06_MHz": [1.58, 1.37, -0.34], "axis_of_b_in_HSE06": "-0.60 -0.29 0.74"}, {"nucleus": "²⁹Si", "count": 1, "place_Å": "3.09 -3.57 0.28", "from_the_nearest_atom_with_the_most_spin_Å": 4.29, "neighbours": "4 O at 1.61 to 1.62 Å", "spin_on_each_atom": {"HSE06": 0.0, "DD-PBE0": 0.0, "r²SCAN": 0.0, "PBEsol": 0.0}, "isotropic_a_MHz": {"HSE06": 0.91, "DD-PBE0": 0.92, "r²SCAN": 1.03, "PBEsol": 1.04}, "axial_b_MHz": {"HSE06": -0.13, "DD-PBE0": -0.13, "r²SCAN": -0.12, "PBEsol": -0.12}, "principal_values_in_HSE06_MHz": [1.05, 1.04, 0.66], "axis_of_b_in_HSE06": "-0.62 0.72 -0.31"}], "agreement_between_methods": {"about": "Each is against HSE06. The overlap is 1 − Σ|s − s′|/Σ(|s| + |s′|) over all atoms, and is 1 where their spins are the same. The counts and the mean are over the shells above that have a principal value of 5 MHz or more in HSE06, and the mean is of the changes' sizes, in the principal value whose axis lies nearest to that of HSE06's largest.", "DD-PBE0": {"overlap_of_the_atoms'_spins": 0.94, "shells_with_the_same_sign_of_a": "5 of 6", "same_strongest_shell": true, "mean_change_in_the_largest_principal_value_percent": 8}, "r²SCAN": {"overlap_of_the_atoms'_spins": 0.96, "shells_with_the_same_sign_of_a": "5 of 6", "same_strongest_shell": true, "mean_change_in_the_largest_principal_value_percent": 14}, "PBEsol": {"overlap_of_the_atoms'_spins": 0.89, "shells_with_the_same_sign_of_a": "6 of 6", "same_strongest_shell": true, "mean_change_in_the_largest_principal_value_percent": 17}}, "host_crystal": {"space_group": "P3_221", "primitive_cell_Å": ["4.9192 0.0000 0.0000", "-2.4596 4.2602 0.0000", "0.0000 0.0000 5.4160"], "supercell_matrix": [[-2, 1, 0], [-2, -3, 0], [2, 1, 2]], "nearest_image_Å": 13}, "run_times": ["a rough start in PBEsol or PBEsol+U, an HSE06 relaxation, and the couplings in HSE06 and then in the three other methods, in VASP (145 atoms): 4,338 s on 16 vCPUs (AMD EPYC)."]}